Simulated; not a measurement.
{"film": "amorphous In–Ga–Zn oxide (In:Ga:Zn = 1:1:4)", "defect": "an oxygen vacancy", "method": "Plane-wave PAW DFT in VASP 6.6.1, with the potentials In_d, Ga_d_GW, Zn, O and H, at 450 eV, in a periodic amorphous cell of about 72 metal atoms, made self-consistent at the one k-point (¼, ¼, ¼). Each run begins with a rough one in PBEsol, which in a charged cell gives a BRMIX warning, as it starts from neutral atoms. Every run is a single point at a structure that r²SCAN relaxed in our DFT code, in a cell that a learned potential had quenched. A defect's structure is a minimum from a search about one site. It needn't be the lowest there, nor its charge the stable one. The cell has one defect for about 100 O, and a uniform background cancels any charge. Its O are matched to the perfect film's by the least movement, which also names any vacant site, and a distance from the defect is from the nearest of that site and its H. r²SCAN and LAK are meta-GGAs, and HSE06 is a screened hybrid. A shift is a core electron's binding energy, as XPS sees it, less its element's mean in the perfect cell. An initial-state shift has no hole, and is that of the depth of r²SCAN's 1s level, for the metals too. A shift with the hole comes from the cost in total energy of taking an electron from one atom's O 1s, In 3d, Ga 2p or Zn 2p shell and out of the cell, while the valence electrons relax, without spin, and the atoms and the other core electrons are held. That cost less the 1s level's depth is set against its mean over eight O, or two atoms of that metal, drawn at random from the perfect cell, and the difference is added to the initial-state shift. A defect's cell is aligned with the perfect one on the levels of the half of the atoms that lie furthest from the defect. The atoms described are any hydroxyl's O, the nearest metal to any H on metal and, where electrons are trapped, the nearby metal or pair of metals whose spheres gain most s electrons in r²SCAN. Beside an H, those must also match the metals that hold the electrons in our DFT code. If that leaves no O or no metal, the most changed one is added, which is that within 4 Å whose 1s level the defect moves most, up or down. In, Ga and Zn count as bonded to O within 2.65, 2.35 and 2.5 Å, and to H within 2.45, 2.2 and 2.25, and H to O within 1.3.", "film's_making": "The film is modelled by 6 cubic, periodic and stoichiometric cells of 156 atoms, with no surface and no hydrogen of their own. A learned potential cooled each from a melt, at 10 K/ps from 1,900 to 700 K, at no pressure. 2 more of this film's cells were dropped for beginning to crystallise. r²SCAN relaxed the cells to zero pressure, though a cube keeps a shear stress of about 1 GPa, and aged them: it put a vacancy (neutral, and +2) or a proton at each O, or a hydride beside each metal atom, relaxed, undid that and relaxed again, and kept any form that was over 0.04 eV lower with no O–O or metal–metal bond. A wider search can still find lower ones. A sputtered or ALD film isn't made so, and its structure may differ.", "known_errors": "An initial-state shift can have the wrong sign beside a defect: in our first 450 or so defects, r²SCAN's hole added 0.4 to 1.0 eV at a hydroxyl, and took 0.3 to 1.0 eV from a metal with trapped electrons, 0.2 ± 0.1 from a hydride's metal and 0.1 ± 0.2 from an O beside a vacancy. Beside a charged defect that was alone, with no free carriers, the shifts would be roughly 0.2 eV higher for each positive charge and lower for each negative one, which can be 100% of them, and that isn't added. The few drawn atoms leave the zero of the shifts with a hole unsure by about 0.04 eV, or 8% of a shift of 0.5 eV. In five defects' cells, a cutoff of 600 eV or four k-points moved r²SCAN's shifts by at most 0.01 eV, or 2% of their mean size. Between gases, such shifts were within about 5% of those of PySCF with all electrons, though each metal had only two or three gases. No larger cell was tried, and no second code has repeated a film.", "lab_check": "Against hydroxyls' measured O 1s shifts in eight crystalline hydroxides and oxyhydroxides, r²SCAN's were 14% (0.16 eV) off on average, mostly too small, which passes our bar of 25%. LAK's and HSE06's were 12% off. In amorphous InGaZnO₄, ZnGa₂O₄ and ZnAl₂O₄, seven separations of O 1s from a metal's line, less the same in that metal's own oxide, were 92% (0.23 eV) off in r²SCAN, which misses that bar, though the sources themselves scatter by 0.1 to 0.3 eV. The shifts of metal–metal bonds in GaSe and InSe had the right sign and were 33% too small, but are too few for a test. No shift at a vacancy or a hydride was checked.", "series": "XPS shifts: oxygen vacancies in amorphous In–Ga–Zn oxide (In:Ga:Zn = 1:1:4)", "cell": {"name": "cell 5, site 97", "atoms_with_no_defect": "In12 Ga12 Zn48 O84", "side_Å": 12.55, "film's_density_g/cm³": 5.7}, "charge": "0", "metals_about_the_vacant_site_in_the_perfect_film": "GaZn2", "atoms_within_4_Å_of_the_defect_or_described_below,_by_their_numbers_in_this_cell,_xyz_in_Å": "the vacant site: 0.00 0.00 0.00; Ga 17: 0.63 1.14 -0.81; Zn 41: -1.40 -0.41 -0.93; Zn 71: 1.57 -1.07 1.20; O 130: 0.39 2.78 0.19; O 152: 2.54 0.99 -0.94; O 84: 2.08 0.78 1.84; O 148: -0.75 -1.96 -2.06; O 83: 2.21 -2.16 -0.22; Zn 48: -1.47 2.63 0.90; O 74: 0.22 1.99 -2.47; O 139: -2.85 -1.48 0.02; Zn 49: 1.26 -2.25 -1.96; Zn 56: 1.07 2.45 2.03; O 113: -2.85 1.38 1.34; O 144: -2.62 0.82 -2.09; Zn 52: -1.73 0.74 3.16; O 118: -2.29 -1.16 2.63; Ga 22: 3.53 0.97 0.61; O 136: -0.66 2.34 2.83; O 127: 1.74 -1.72 2.98; Zn 54: -2.14 -2.88 1.63; Zn 58: -1.70 2.53 -2.59", "atoms": [{"line": "O 1s of atom 84", "is": "the most changed O within 4 Å", "neighbours_(and_how_many_O_each_metal_has)": "Ga at 1.92 Å (4 O), Zn at 1.96 Å (4 O), Zn at 2.03 Å (3 O), Zn at 2.15 Å (5 O)", "from_the_defect_Å": 2.89, "in_the_perfect_film": "Ga at 1.89 Å (4 O), Zn at 1.95 Å (4 O), Zn at 2.12 Å (5 O), Zn at 2.17 Å (4 O)", "moved_from_there_Å": 0.14, "initial-state_shift_in_r²SCAN_eV": 0.39, "of_which_the_change_from_the_perfect_film_eV": 0.26, "shift_with_the_hole_eV": {"r²SCAN": 0.2, "LAK": 0.17, "HSE06": 0.22}}, {"line": "Ga 2p of atom 17", "is": "a metal with a share of the trapped electrons", "neighbours": "O at 1.91, 1.91 and 1.93 Å; nearest metal Zn at 2.56 Å", "from_the_defect_Å": 1.54, "in_the_perfect_film": "O at 1.83, 1.84, 1.84 and 1.87 Å; nearest metal Zn at 3.07 Å", "moved_from_there_Å": 0.34, "s_electrons_gained_in_r²SCAN": 0.1, "initial-state_shift_in_r²SCAN_eV": 0.29, "of_which_the_change_from_the_perfect_film_eV": 0.13, "shift_with_the_hole_eV": {"r²SCAN": -0.28, "LAK": -0.26, "HSE06": -0.31}}, {"line": "Zn 2p of atom 41", "is": "a metal with a share of the trapped electrons", "neighbours": "O at 2.02, 2.04 and 2.08 Å; nearest metal Ga at 2.56 Å", "from_the_defect_Å": 1.73, "in_the_perfect_film": "O at 1.94, 2.00, 2.00 and 2.02 Å; nearest metal Zn at 3.11 Å", "moved_from_there_Å": 0.23, "s_electrons_gained_in_r²SCAN": 0.05, "initial-state_shift_in_r²SCAN_eV": 0.67, "of_which_the_change_from_the_perfect_film_eV": 0.76, "shift_with_the_hole_eV": {"r²SCAN": 0.15, "LAK": 0.13, "HSE06": 0.13}}], "other_atoms_within_4_Å": {"columns": "the atom (and its neighbours), its distance from the defect in Å, its initial-state shift in r²SCAN, and the change in that from the perfect film, in eV", "rows": ["Zn 71 (3 O, was 4 O) 2.24 0.84 0.71", "O 130 (InGaZn2) 2.81 0.26 -0.14", "O 152 (Ga2Zn) 2.88 0.04 -0.23", "O 148 (InZn3) 2.94 0.34 0.06", "O 83 (In2Zn2) 3.10 0.29 0.24", "Zn 48 (4 O) 3.15 0.18 -0.01", "O 74 (Ga2Zn) 3.18 0.15 -0.20", "O 139 (InGaZn2) 3.21 0.28 -0.01", "Zn 49 (4 O) 3.24 0.24 0.02", "Zn 56 (4 O) 3.36 -0.03 -0.01", "O 113 (InZn3) 3.44 -0.60 0.01", "O 144 (Zn4) 3.45 -0.02 -0.10", "Zn 52 (5 O) 3.67 0.12 0.00", "O 118 (InGaZn2) 3.68 -0.04 0.05", "Ga 22 (4 O) 3.71 0.29 0.12", "O 136 (Zn4) 3.73 0.17 -0.04", "O 127 (Zn4) 3.85 -0.26 0.13", "Zn 54 (5 O) 3.94 0.22 0.08", "Zn 58 (4 O) 4.00 -0.06 -0.07"]}, "initial-state_shifts_in_r²SCAN_of_the_cell's_83_O": {"mean_change_from_the_perfect_film_of_the_12_within_4_Å_eV": 0.0, "greatest_eV": {"here": 0.87, "at_the_same_sites_in_the_perfect_film": 0.85}, "number_over_+0.8_eV": {"here": 1, "at_the_same_sites_in_the_perfect_film": 1}}, "mean_seconds_for_one_hole_on_16_vCPUs,_with_the_last_two_starting_from_r²SCAN's_orbitals": {"the start in PBEsol": 211, "r²SCAN": 394, "LAK": 409, "HSE06": 2556}, "run_times": ["r²SCAN ground state, with core levels and field gradients, in VASP, 2 runs (155 to 156 atoms): 602 to 676 s each on 16 vCPUs (AMD EPYC).", "single points with a core hole in r²SCAN, then LAK, then HSE06, in VASP, 3 runs (155 atoms): 3,070 to 3,922 s each on 16 vCPUs (AMD EPYC, Intel Xeon).", "LAK ground state, with core levels and field gradients, in VASP (155 atoms): 715 s on 16 vCPUs (AMD EPYC).", "HSE06 ground state, with core levels and field gradients, in VASP (155 atoms): 2,869 s on 16 vCPUs (AMD EPYC)."]}